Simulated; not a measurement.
{"formula": "SrTiO3", "space_group": "I4/mcm", "property": "point defect", "of": {"defect": "interstitial Sr"}, "method": {"name": "HSE06 supercell at one k-point, with the atoms held where r²SCAN left them after a search in PBEsol, and corrected for its size", "program": "VASP 6.6.1, with our DFT code for the band gap and the permittivities, and pydefect 0.10.1 for the correction", "known_error": "This sort of defect wasn't checked systematically, but donors' levels deeper than 0.1 eV were 0.3 eV from measured ones on average, and anion vacancies' 0.5 eV."}, "notes": ["Only its likeliest places were calculated, so a lower one may have been missed. Only the nearest neighbours are listed, so longer bonds may be left out.", "A shallow level's depth isn't the hybrid's own, since the model takes its mass and permittivity from the study in r²SCAN. In such a compound of Ti, HSE06's gap may be too wide as well as too narrow, and the levels' depths err with it.", "The remaining notes are on the crystal's structure and ground state.", "The gap in r²SCAN is typically 20 to 30% too narrow, by our tests."], "caution": "Some of these results are doubtful; see the notes after them.", "structure": {"cell": {"a": 5.518, "c": 7.827}, "sites": [["Sr", "4b", 0, 0.5, 0.25], ["Ti", "4c", 0, 0, 0], ["O", "4a", 0, 0, 0.25], ["O", "8h", 0.2333, 0.7333, 0]], "relaxed_in": "r²SCAN", "starting_structure": "a calculated one from the Materials Project"}, "values": {"host_band_gap_eV": 3.39, "stable_charges": null, "transition_levels": [{"charges": "+2/+1", "above_valence_band_eV": 3.39, "below_conduction_band_eV": 0.0, "kind": "shallow donor"}, {"charges": "+1/0", "above_valence_band_eV": 3.39, "below_conduction_band_eV": 0.0, "kind": "shallow donor"}]}, "ground_state": {"method": "r²SCAN", "program": "our DFT code", "energy_above_hull_meV_per_atom": 0, "magnetic_order": "none"}, "notes_on_the_results": {"notes": ["By its imaginary polar vibration the perfect crystal would distort at 0 K, and these numbers are for the undistorted form.", "Charges from +2 to 0 were calculated, in a supercell of 60 atoms whose images lie 9.6 Å apart. There, at one mean-value k-point, away from Γ, VASP relaxed six defect structures with PBEsol, and then, with r²SCAN, the best at each charge that the defect held. A relaxation stops, often at its first step in the second functional, once it is predicted to gain under 4 meV more in the first or 8 meV in the second, and that gain is counted. One that runs out of steps may have up to 50 meV left. The size correction (after Kumagai and Oba) uses a static permittivity taken as over 200. In our DFT code's perturbation theory with r²SCAN a polar vibration is imaginary, at 88i cm⁻¹, so the crystal has no static permittivity of its own, and that vibration is taken as real and very soft.", "VASP then ran HSE06 on two of the defect's structures and on the perfect cell, with the atoms held. Those are the states that were stable in r²SCAN or might become so, and the hybrid hasn't tested any other charge. The valence-band top is the perfect cell's highest level, moved by r²SCAN's step from its k-point to the true top, and the gap of 3.4 eV is HSE06's by our DFT code.", "The study in r²SCAN has these doubts. A separate search, for the crystal's doping limits, found this defect lower, with a formation energy at the valence-band top of −0.61 eV at a charge of +3. So which charges are stable isn't settled, nor is any level or energy that this undercuts. The hybrid ran only on its structures, so a level beside a charge of +3 isn't settled here either.", "As the Fermi level rises through the gap, the defect's charge seems to go from +2 to +1, then 0. (+2/+1) is shallow: no deeper state of its electron was found, and a hydrogen-like model with a calculated band mass of 0.84 free-electron masses binds it by under 0.01 eV. (+1/0) is shallow: no deeper state of its electron was found, and a hydrogen-like model with a calculated band mass of 0.84 free-electron masses binds it by under 0.01 eV. No negative state was found to be stable in the gap.", "Counting from the valence-band top, the study from r²SCAN's energies, in the same gap, has (+2/+1) shallow, under 0.01 eV from the conduction-band bottom by a hydrogen-like model; (+1/0) shallow, under 0.01 eV from the conduction-band bottom by a hydrogen-like model.", "At a charge of +2, it has 6 O at 2.26 to 2.71 Å and 1 Sr at 2.43 Å, and one Sr atom has moved 1.2 Å away from it.", "In HSE06 some of the charge is in a band at a charge of +1, so that state is left out.", "No run was made at a negative charge, since the search stops where PBEsol shows no level of the defect's own for more electrons, so such a state isn't ruled out.", "These further numbers aren't settled. A state at a charge of +1 isn't counted, since some of the charge is in a band. If it is counted, then by HSE06's own states, at +2 and +1, (+2/+1) lies 0.18 eV inside the conduction band. The energy of so spread an electron depends on the cell. At its one k-point, the perfect crystal's lowest empty level lies 0.37 eV above the conduction-band bottom, and the electron gains up to 0.18 eV by exchange with itself."]}, "run_times": {"this_property": ["Our DFT code, r²SCAN single point, 2 runs (10 atoms): 5 s (75 k-points) and 8 s (7×7×7 k-mesh) on 4 vCPUs (AMD EPYC).", "Our DFT code, HSE06 single point with band energies (10 atoms, 75 k-points, bands at 3 k-points): 20 s on 16 vCPUs (AMD EPYC).", "Our DFT code, r²SCAN single point with band energies (10 atoms, 6×6×6 k-mesh, bands at 4 k-points): 7 s on 4 vCPUs (AMD EPYC).", "Our DFT code, r²SCAN DFPT Γ-point phonons, permittivity and Born charges with their ground state (10 atoms, 5×5×5 k-mesh, further k-points of its own for the field's response): 16 s on 16 vCPUs (AMD EPYC).", "pydefect, finite-size charge corrections, 8 runs: 2 to 3 s each on 4 vCPUs (AMD EPYC), summing to 19 s.", "Its runs, timed or not, include those on the perfect crystal, and the semilocal search for the defect's structures."]}}